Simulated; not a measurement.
{"formula": "PbCrO4", "space_group": "P2_1/c", "property": "the elastic constants, and the bulk, shear and Young's moduli", "method": {"name": "small strains, starting from the crystal as relaxed in PBE+U (U = 2.8 eV on Cr)", "program": "our DFT code", "run_in": "PBE+U", "as_run": ["Our DFT code strained the relaxed crystal, in PBE+U."], "by_quantity": ["bulk modulus: PBE+U, Hill's mean"], "in_general": "The cell is strained slightly along each independent direction, its atoms are relaxed, and the elastic constants are read from the stresses, in the ground state's own method and magnetic order. The moduli are Hill's means for a dense polycrystal at 0 K. They say how a perfect crystal gives at first, and nothing of when it yields or breaks. Our DFT code, VASP or ABINIT gives the forces and stresses, and our own scripts fit the constants to them. Outside our DFT code they also relax the atoms, and they correct VASP's stress for its cutoff."}, "notes": ["Our DFT code strained the relaxed crystal, in PBE+U."], "caution": "Some of these results are doubtful; see the notes after them.", "structure": {"cell": {"a": 6.919, "b": 7.649, "c": 8.829, "beta": 126.62}, "sites": [["Pb", "4e", 0.1891, 0.1297, 0.2836], ["Cr", "4e", 0.3163, 0.6658, 0.2014], ["O", "4e", 0.148, 0.6543, 0.6244], ["O", "4e", 0.1828, 0.5179, 0.2466], ["O", "4e", 0.3486, 0.5944, 0.0383], ["O", "4e", 0.4088, 0.2091, 0.1122]], "relaxed_in": "PBE+U (U = 2.8 eV on Cr)", "starting_structure": "a measured one from the Crystallography Open Database"}, "values": {"bulk_modulus_in_GPa": 29, "shear_modulus_in_GPa": 15, "Young's_modulus_in_GPa": 39}, "notes_on_the_results": {"notes": ["Elastic constants in GPa (atoms relaxed under strains of about 1%, x along a and y in the plane of a and b): C₁₁ = 80.7, C₁₂ = 4.5, C₁₃ = 21.3, C₂₂ = 38.4, C₂₃ = 27.3, C₃₃ = 46.3, C₄₄ = 21.9, C₅₅ = 13.2, C₆₆ = 15.7, C₁₅ = 0.5, C₂₅ = −5.1, C₃₅ = −2.5, C₄₆ = −5.8.", "A polycrystal, by Hill's mean: bulk modulus 28.5 GPa, shear modulus 15.2 GPa, Young's modulus 38.7 GPa, Poisson's ratio 0.27. The crystal is so anisotropic that the mean is only a rough guide, since Reuss's and Voigt's bounds put the shear modulus between 12.7 and 17.6 GPa."]}, "run_times": {"this_calculation": ["Our DFT code, PBE+U relaxation in a fixed cell for the elastic constants, 9 runs (24 atoms, 48 k-points): from 7 s (1 step) to 66 s (7 steps) on 16 vCPUs, summing to 6.9 min."]}}